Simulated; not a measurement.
{"formula": "VFe14Ge", "space_group": "Cmmm", "property": "Bader charges", "method": {"name": "r²SCAN, with Bader's analysis of the density", "program": "our DFT code", "known_error": "In our tests on over 100 crystals, our DFT code's and VASP's mean charges of an element differed by 0.01 e in the median, and by about 0.3 e at most, in perchlorates, where our DFT code's match a calculation with all the electrons."}, "notes": ["Sites are numbered by element in the order of the structure's list, and are given only where an element's atoms differ by 0.05 e or more.", "A Bader charge is not an oxidation state: in a salt it's usually smaller, and in an alloy it also counts how the atoms share the space.", "Our own script averages the atoms' charges, and gives any maximum of the density on a bond between two like atoms of a non-metal or metalloid to those atoms.", "Electrons between the atoms, as in an electride, count as an atom's unless the density has a maximum there.", "The remaining notes are on the crystal's structure and ground state.", "r²SCAN puts the magnetic metals Cr, Fe and Co too low in energy beside many of their compounds, so one that has been made can seem unstable, most of all where that element is among its competing phases.", "r²SCAN can give a metal moments that are too large, or that the real one lacks, and can choose the wrong order."], "values": {"mean_charges_e": {"V": 0.87, "Fe": -0.02, "Ge": -0.54}, "charges_of_unlike_sites_e": {"Fe1": 0.02, "Fe2": -0.01, "Fe3": -0.12, "Fe4": 0.03, "Fe5": 0.01, "Fe6": -0.05}, "mean_basin_volumes_Å3": {"V": 10.2, "Fe": 11.8, "Ge": 15.0}}, "structure": {"cell": {"a": 5.797, "b": 8.104, "c": 8.113}, "sites": [["V", "2a", 0, 0, 0], ["Fe", "2c", 0.5, 0, 0.5], ["Fe", "2d", 0, 0, 0.5], ["Fe", "4e", 0.25, 0.25, 0], ["Fe", "4f", 0.25, 0.25, 0.5], ["Fe", "8n", 0, 0.2523, 0.2496], ["Fe", "8o", 0.2465, 0, 0.2546], ["Ge", "2b", 0.5, 0, 0]], "relaxed_in": "r²SCAN", "starting_structure": "a calculated one from the Alexandria database"}, "ground_state": {"method": "r²SCAN", "program": "our DFT code", "energy_above_hull_meV_per_atom": 15, "magnetic_order": "ferrimagnetic"}, "run_times": {"this_property": ["Our DFT code, r²SCAN single point with Bader charges (16 atoms, 1,024 k-points, spin-polarised): 3.6 min on 16 vCPUs (Intel Xeon)."]}}